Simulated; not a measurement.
{"formula": "PbAm3I8", "space_group": "P3m1", "property": "effective masses", "method": {"name": "r²SCAN+rVV10 without spin–orbit coupling or phonons, as the bare bands' conductivity masses, averaged over each edge's carriers at 300 K", "program": "The DFT code and BoltzTraP2 26.3.1"}, "notes": ["A carrier's mass is the harmonic mean over directions.", "The distance to the next band is the least at one k-point, among the states within 0.1 eV of the edge.", "A density-of-states mass is that of one band with both spins which would hold as many carriers.", "Spin–orbit coupling splits a degenerate valence top, and can make the holes' density-of-states mass lighter.", "The moments are held in their order, which a real crystal may have lost at 300 K. Another order, even of nearly the same energy, can halve or double a heavy mass.", "Values are capped at 50 mₑ. A heavier mass is only rough, and the interpolation's noise can make it far too light.", "In reality an actinide's 5f bands are much changed by spin–orbit coupling and by correlation, which are left out, so the figures for any edge that is made of them are only a rough guide.", "The remaining notes are on the crystal's structure and ground state.", "Nearly all the compounds of Am from which the hull is built are copies of like elements' compounds, so a missing competing phase is likelier than usual.", "A partly filled 5f shell has several states in r²SCAN, and a calculation can end in one that is up to 0.1 eV per atom above the lowest, with another gap and another ranking of the magnetic orders. In our tests against measurement, r²SCAN bound trivalent americium too weakly, by about 0.8 eV for each Am atom, and tetravalent by 0.4. So it can make americium divalent where it really isn't.", "The ground state's moments on americium are the spins alone, without the orbital moments that spin–orbit coupling brings. In trivalent americium, the usual kind, the orbital moment cancels the spin, so americium may really have no moment.", "r²SCAN puts the filled 5f levels of americium too high and the empty ones too low, so the real gap may be much wider than r²SCAN's, as it was by 1.5 to 2 eV in our tests of three dioxides.", "With spin–orbit coupling a gap in r²SCAN+rVV10 is usually too narrow, so it needn't be nearer the real one than the gap without.", "r²SCAN+rVV10 can choose the wrong magnetic order, or give one to a crystal that really has none."], "caution": "Some of these results are doubtful; see the notes after them.", "values": {"electron_mass_mₑ": 0.45, "electron_masses_by_direction_mₑ": {"in the ab plane": 0.3, "along c": "over 50"}, "electron_density_of_states_mass_mₑ": 0.57, "effective_density_of_conduction_states_at_300_K_per_cm3": 1.1e+19, "conduction_bottom_at": "A", "distance_to_the_next_conduction_band_of_its_spin_eV": 0.75, "distance_to_the_conduction_bottom_of_the_other_spin_eV": 0.0, "hole_mass_mₑ": 3.3, "hole_masses_by_direction_mₑ": {"in the ab plane": 2.2, "along c": "over 50"}, "hole_density_of_states_mass_mₑ": 3.3, "effective_density_of_valence_states_at_300_K_per_cm3": 1.5e+20, "valence_top_at": "A", "distance_to_the_next_valence_band_of_its_spin_eV": 0.0, "distance_to_the_valence_top_of_the_other_spin_eV": 2.38}, "structure": {"cell": {"a": 4.569, "c": 28.189}, "sites": [["Pb", "1a", 0, 0, 0], ["Am", "1a", 0, 0, 0.2498], ["Am", "1b", "1/3", "2/3", 0.5], ["Am", "1b", "1/3", "2/3", 0.7496], ["I", "1a", 0, 0, 0.4344], ["I", "1a", 0, 0, 0.684], ["I", "1b", "1/3", "2/3", 0.1841], ["I", "1b", "1/3", "2/3", 0.9334], ["I", "1c", "2/3", "1/3", 0.0665], ["I", "1c", "2/3", "1/3", 0.3154], ["I", "1c", "2/3", "1/3", 0.5656], ["I", "1c", "2/3", "1/3", 0.8152]], "relaxed_in": "r²SCAN+rVV10", "starting_structure": "a guess, made by putting other elements into another crystal's structure, with its cell estimated from like compounds, by learned potentials and a fit to DFT's volumes"}, "ground_state": {"method": "r²SCAN+rVV10", "program": "dft", "energy_above_hull_meV_per_atom": 10, "magnetic_order": "ferromagnetic", "kind_of_order_is_decided_in_this_method": false}, "notes_on_the_results": {"notes": ["Spin–orbit coupling, which is left out, takes much of r²SCAN+rVV10's gap, so the real masses may be far from these, and even several times lighter.", "Electrons, whose edge lies at A: 0.30 mₑ in the ab plane and 390 along c, with a harmonic mean of 0.45. Their density-of-states mass, that of one band with both spins which would hold as many carriers as all their valleys do, is 0.57 mₑ. At the edge's own wavevector, the next band of its spin lies 0.87 eV higher. Among the states within 0.1 eV of the edge, that vertical distance falls to about 0.75 eV. The other spin's edge lies at about the same level.", "Holes, whose edge lies at A: 2.18 mₑ in the ab plane and over 1200 along c, with a harmonic mean of 3.27. Their density-of-states mass, that of one band with both spins which would hold as many carriers as all their valleys do, is 3.30 mₑ. Two bands of one spin meet at the edge, to within 5 meV. The other spin's edge lies about 2.38 eV lower.", "The gap of these bands, 0.51 eV, is well under HSE06's, 1.47, so their edges may be other states than the real ones, or have other shapes.", "The remaining notes are on the crystal's structure and ground state.", "The magnetic order is undecided, since the lowest states are too close to rank with confidence."], "on_the_method": {"known_error": "We have no test on magnets or on bands as narrow as its holes', whose masses depend strongly on the functional, and whose real carriers often hop as small polarons."}}, "run_times": {"this_property": ["r²SCAN+rVV10 single point with band energies, 6 runs (12 atoms, 128 k-points, spin-polarised): from 1.8 min (bands at 1 k-point) to 14 min (bands at 320 k-points) on 16 vCPUs (Intel Xeon), summing to 39 min.", "BoltzTraP2, band interpolation and Boltzmann transport (12 atoms, 25 bands, 174 irreducible k-points): 9 s on 4 vCPUs (AMD EPYC).", "Together these used 10 vCPU-hours."]}}